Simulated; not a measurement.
{"formula": "ScMgPdIn", "space_group": "F-43m", "property": "optical response and colour of a metal", "method": {"name": "r²SCAN", "program": "dft", "known_error": "In our tests on 21 metals, its reflectance near 633 nm missed the measured one by 4 percentage points in the median, but by 19 to 28 in copper, TiN and AuAl₂, and in an earlier test by 38 in VN."}, "notes": ["The spectrum is that of independent particles, without local fields or spin–orbit coupling. The free electrons' damping isn't calculated, but taken as 0.1 eV. The transitions between bands are smeared by 0.1 eV, and their lifetimes, which would smooth peaks and dips, are left out.", "A reflectance is a flat surface's at normal incidence, and the colour is that of its mirror reflection in daylight. They and ε are means over polarisations. The film is free-standing and has that mean ε, and the sunlight is AM1.5G. The sphere is far smaller than the wavelength, and a value for a range is a mean over photon energy. The dip is the lowest clear local minimum from 390 to 750 nm, and its place is only rough.", "The lowest plasmon is taken as the first energy at which ε₁ rises through zero with an ε₂ under 2, or under 5 if that zero is sharp. The strongest peak of energy loss can lie far higher. Over 8 eV ε₁ often grazes zero, so the plasmon can be many eV wide, and another zero could have counted. Its energy hasn't been tested against measurement."], "values": {"unscreened_plasma_energy_of_free_electrons_eV": 2.43, "lowest_plasmon_eV": 12.55, "interband_onset_eV": null, "reflectance_percent": {"450 nm": 35, "550 nm": 47, "633 nm": 58, "650 nm": 59}, "permittivity_at_633_nm": {"ε1": -2.9, "ε2": 22}, "dip_in_reflectance": {"wavelength_nm": 460, "reflectance_percent": 34}, "interband_ε2": {"0.5 eV": 0.69, "0.75 eV": 1.2, "1 eV": 23, "1.25 eV": 23, "1.5 eV": 32, "2 eV": 20, "3 eV": 11, "5 eV": 11}, "plasmonic_quality_−ε1/ε2_at_633_nm": 0.13, "colour_CIELAB": {"L*": 75, "a*": 5, "b*": 14, "C*": 15}, "sunlight_absorbed_by_an_opaque_piece_percent": 50, "daylight_through_a_10_nm_film_percent": 31, "absorption_of_a_small_sphere_in_water_um2_per_um3": {"400 to 700 nm": 14, "700 to 1350 nm": 3.0}, "mean_interband_ε2_from_800_to_2500_nm": 16}, "structure": {"cell": {"a": 6.667}, "sites": [["Sc", "4a", 0, 0, 0], ["Mg", "4c", 0.25, 0.25, 0.25], ["Pd", "4d", 0.75, 0.75, 0.75], ["In", "4b", 0.5, 0.5, 0.5]], "relaxed_in": "r²SCAN", "starting_structure": "a calculated one from the Open Quantum Materials Database"}, "ground_state": {"method": "r²SCAN", "program": "dft", "energy_above_hull_meV_per_atom": 89, "magnetic_order": "none"}, "notes_on_the_results": {"notes": ["The mean ε₁ first rises through zero at 0.46 eV, but with an ε₂ of 6.6 that is too damped to count as a plasmon. The lowest zero that is sharp, or has little loss, is the plasmon at 12.55 eV.", "Up to 8 eV, the mean ε₂ of the transitions between bands has local peaks of 33 at 1.6 eV, 28 at 3.5 eV and 4.5 at 7.0 eV. It is already over 1 at 0.3 eV, the lowest energy that is looked at, so no onset is given. But it falls under 1 higher up. Counting only energies below 5 eV, it stays there longest from 0.46 eV, and that stretch ends at 0.74 eV. A clear window, in which it stays under 1 just above the plasmon, is looked for only where the plasmon lies under 5 eV.", "Between 0.5 and 5 eV, a small sphere of it in water absorbs with its most prominent peak at 4.72 eV, where its cross-section for each volume is 51 μm² per μm³ and ε is −3.4 + 10i. The sphere's plasmon needs ε₁ near −3.5 and a small ε₂."]}, "run_times": {"this_property": ["r²SCAN single point with independent-particle optics (4 atoms, 9×9×9 k-mesh, 60 bands, k·p interpolation between the k-points): 17 s on 4 vCPUs (Intel Xeon)."]}}